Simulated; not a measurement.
{"formula": "La4Cu6MnS10", "space_group": "P-1", "property": "relaxed structure and ground state", "method": {"name": "AM05", "program": "VASP 6.6.1", "in_general": "The crystal is relaxed with density functional theory in VASP, a plane-wave PAW code, using AM05, a GGA functional, with spin. DFT starts from a learned potential's guess (PET-MAD or PET-OMat) where that lies near the starting structure, and from the starting structure too where the guess goes far. A few collinear magnetic orders are tried wherever a moment survives, and the relaxation keeps the starting symmetry unless such an order lowers it. All this is at 0 K, for perfectly ordered crystals, without zero-point energy, spin–orbit coupling, a Hubbard U or long-range dispersion forces. VASP gives the energies, forces and stresses, and our own optimiser moves the atoms and the cell, with the stress corrected for the finite cutoff."}, "values": {"volume_Å3_per_atom": 18.59, "density_g_per_cm3": 5.58, "band_gap_eV": 0.84, "least_direct_gap_eV": 1.18, "magnetic_order": "ferromagnetic", "net_spin_moment_μB_per_formula_unit": 5.0, "largest_atomic_spin_moment_μB": 4.09}, "structure": {"cell": {"a": 6.502, "b": 7.218, "c": 8.711, "alpha": 83.27, "beta": 74.11, "gamma": 89.76}, "sites": [["La", "2i", 0.2229, 0.4258, 0.6747], ["La", "2i", 0.4411, 0.089, 0.2528], ["Cu", "2i", 0.0541, 0.8344, 0.5462], ["Cu", "2i", 0.1689, 0.405, 0.0735], ["Cu", "2i", 0.2696, 0.7119, 0.1532], ["Mn", "1a", 0, 0, 0], ["S", "2i", 0.0236, 0.9191, 0.2831], ["S", "2i", 0.1838, 0.4109, 0.332], ["S", "2i", 0.1773, 0.694, 0.9177], ["S", "2i", 0.3744, 0.2049, 0.9269], ["S", "2i", 0.4094, 0.7707, 0.4993]], "relaxed_in": "AM05", "starting_structure": "a measured one from the Crystallography Open Database", "before_relaxation": {"space_group": "P-1", "cell": {"a": 6.608, "b": 7.325, "c": 8.784, "alpha": 83.46, "beta": 74.4, "gamma": 90}, "sites": [["La", "2i", 0.2226, 0.4264, 0.6741], ["La", "2i", 0.4391, 0.0902, 0.2543], ["Cu", "2i", 0.0617, 0.8378, 0.5549], ["Cu", "2i", 0.1653, 0.4006, 0.0739], ["Cu", "2i", 0.2822, 0.6996, 0.1607], ["Mn", "1a", 0, 0, 0], ["S", "2i", 0.028, 0.9134, 0.2838], ["S", "2i", 0.182, 0.4085, 0.3344], ["S", "2i", 0.1878, 0.6903, 0.9166], ["S", "2i", 0.3669, 0.199, 0.9267], ["S", "2i", 0.4161, 0.7692, 0.4976]]}}, "measured": ["Measured at an unlisted temperature: a = 6.608 Å, b = 7.325 Å, c = 8.784 Å, α = 83.46°, β = 74.40° and γ = 90.00° (Ijjaali et al., Journal of Solid State Chemistry 172, 127, 2003; COD 1531571). The relaxed volume is 4.0% smaller. In the measured cell, the relaxed fractional coordinates put every atom within 0.15 Å of its measured place."], "notes_on_the_results": {"notes": ["Relaxed La₄Cu₆MnS₁₀: space group P-1, 21 atoms in the primitive cell, 18.59 Å³ per atom, 5.58 g/cm³", "Neighbours: La1 has 7 S at 2.85 to 3.08 Å and 4 Cu at 3.21 to 3.38 Å [1 more S at 3.79 Å]. La2 has 7 S at 2.85 to 3.01 Å and 4 Cu at 3.24 to 3.41 Å. Cu1 has 4 S at 2.29 to 2.42 Å, 1 Cu at 2.59 Å and 3 La (1 at 3.30, 1 at 3.32 and 1 at 3.41 Å) [CuS₄ tetrahedron, angles 102 to 116°]. Cu2 has 4 S (1 at 2.23, 1 at 2.29 and 2 at 2.34 Å), 1 Cu at 2.54 Å, 3 La (1 at 3.21 and 2 at 3.38 Å) and 1 Mn at 3.32 Å [CuS₄ tetrahedron, angles 98 to 118°; 1 more Cu at 3.07 Å]. Cu3 has 4 S at 2.29 to 2.49 Å, 1 Cu at 2.54 Å, 1 Mn at 3.13 Å and 2 La at 3.24 and 3.25 Å [CuS₄ tetrahedron, angles 103 to 119°]. Mn has 6 S (2 at 2.51, 2 at 2.57 and 2 at 2.73 Å) [MnS₆ octahedron, angles 85 to 95°]. S1 has 3 Cu (1 at 2.34, 1 at 2.36 and 1 at 2.42 Å), 1 Mn at 2.51 Å and 2 La at 2.90 and 2.92 Å. S2 has 3 Cu (1 at 2.29, 1 at 2.31 and 1 at 2.49 Å) and 3 La (2 at 2.90 and 1 at 3.08 Å). S3 has 3 Cu (1 at 2.31 and 2 at 2.34 Å), 1 Mn at 2.57 Å and 2 La at 2.88 and 2.99 Å. S4 has 2 Cu at 2.23 and 2.29 Å (114° apart), 1 Mn at 2.73 Å and 3 La (1 at 2.85, 1 at 2.95 and 1 at 3.01 Å). S5 has 1 Cu at 2.29 Å and 4 La (1 at 2.85, 1 at 2.88 and 2 at 2.92 Å). The shortest La–Mn distance is 3.79 Å.", "Elemental S couldn't be calculated in AM05, so there is no formation energy.", "Magnetism: undecided, since the lowest states are too close to rank with confidence. One has opposed spins and no net moment, and the results here are for another, which is ferromagnetic, with a net moment of 5.00 μB per formula unit (μ₀M = 0.149 T). The moments within atomic spheres, whose radii are about 0.4 of each atom's shortest bond and so grow with it, are Mn 4.09, S1 0.03, S3 0.03 μB.", "No state is clearly lower than this one, of those found from eight collinear starts. On the structure relaxed from parallel spins, rougher runs with fewer k-points give the states these energies in meV per Mn, by the share of Mn–Mn pairs that are opposed: all at 6.50 Å, all at 7.22 Å and all at 8.71 Å, −9.9; none at 6.50 Å, all at 7.22 Å and all at 8.71 Å, −8.9; all at 6.50 Å, none at 7.22 Å and all at 8.71 Å, −7.6; all at 6.50 Å, all at 7.22 Å and none at 8.71 Å, −7.2; parallel, 0. With each relaxed and with the full k-points, the lowest of them lies 9.8 meV per Mn below this state, which is too little to count. The gap depends on the order: in AM05 and on the same k-points, the other state, with opposed spins and no net moment, has a gap that is 0.27 eV wider. The list leaves out further states, from −7.1 up.", "Band gap (AM05): 0.84 eV, from the top of the valence bands at the zone-boundary point k = (0.5, 0, 0.5) in the majority spin to the bottom of the conduction bands at the zone-boundary point k = (0.5, 0, 0.5) in the other. The least direct gap within one spin is 1.18 eV, at Γ. Here k is in the reciprocal axes of the conventional cell."]}, "run_times": {"this_calculation": ["The learned potential PET-OMat, first guess at the structure, which DFT may not use (21 atoms): 13 s on 4 vCPUs (AMD EPYC).", "VASP, AM05 single point, 17 runs (spin-polarised): from 2.1 min (21 atoms, 18 k-points, light settings) to 32 min (42 atoms, 16 k-points, light settings) on 32 vCPUs, summing to 2.4 h.", "The learned potential PET-OMat, finite-difference Hessian to precondition DFT's relaxation, 2 runs: 10 s (21 atoms) and 14 s (42 atoms) on 4 vCPUs (Intel Xeon).", "VASP, AM05 relaxation, 2 runs (spin-polarised): 8.2 min (21 atoms, 30 k-points, 4 steps) and 19 min (42 atoms, 8 k-points, 3 steps) on 32 vCPUs (Intel Xeon).", "VASP, AM05 single point with band energies (21 atoms, 60 k-points, bands at 237 k-points, spin-polarised): 44 min on 32 vCPUs (Intel Xeon).", "Together these used 116 vCPU-hours."]}}